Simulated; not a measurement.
{"formula": "Al4B6O15", "space_group": "R3", "property": "Raman spectrum", "method": {"name": "harmonic modes at Γ, from force constants, Born charges and Raman tensors by perturbation theory in r²SCAN, with Placzek's formula for a powder's areas at 532 nm and 300 K, off resonance", "program": "The DFT code, with our own scripts for the modes, their symmetries and their areas", "known_error": "In our tests on 40 insulators, half of 110 measured Raman lines were met within 1.4%, and nine in ten within 7%; the line of largest area was the one that is measured strongest in 8 of 10 crystals (whose spectra we took from memory), and no efficiency was set against a measured one."}, "notes": ["Strongest means of largest area. Widths aren't calculated, and a narrow line may stand taller.", "Only a few kinds of bond are examined in naming a mode's motion, so it may also stretch others.", "Stability away from Γ wasn't calculated.", "The remaining notes are on the crystal's structure and ground state.", "The gap in r²SCAN is typically 20 to 30% too narrow, by our tests."], "caution": "Some of these results are doubtful; see the notes after them.", "values": {"lines_allowed_by_symmetry": 48, "strongest_line_cm-1": 402, "strongest_line_percent_of_area": 16, "strongest_line_efficiency_1e-9_per_cm_per_sr": 7.4, "total_efficiency_1e-9_per_cm_per_sr": 47, "lines": [{"frequency_cm-1": 172, "symmetry": "E", "area_percent_of_strongest": 29, "kinetic_energy_and_motion": "O 80%"}, {"frequency_cm-1": 180, "symmetry": "A", "area_percent_of_strongest": 33, "kinetic_energy_and_motion": "O 75%, B 24%; shifts B₂O₅ groups"}, {"frequency_cm-1": 233, "symmetry": "E", "area_percent_of_strongest": 32, "kinetic_energy_and_motion": "O 80%"}, {"frequency_cm-1": 236, "symmetry": "A", "area_percent_of_strongest": 43, "kinetic_energy_and_motion": "O 88%"}, {"frequency_cm-1": 269, "symmetry": "A", "area_percent_of_strongest": 4, "kinetic_energy_and_motion": "O 65%, Al 32%"}, {"frequency_cm-1": 280, "symmetry": "E", "area_percent_of_strongest": 6, "kinetic_energy_and_motion": "O 51%, Al 42%"}, {"frequency_cm-1": 292, "symmetry": "E", "area_percent_of_strongest": 9, "kinetic_energy_and_motion": "O 77%, Al 16%"}, {"frequency_cm-1": 319, "symmetry": "A", "area_percent_of_strongest": 7, "kinetic_energy_and_motion": "Al 50%, O 42%"}, {"frequency_cm-1": 323, "symmetry": "A", "area_percent_of_strongest": 37, "kinetic_energy_and_motion": "O 80%, Al 19%"}, {"frequency_cm-1": 332, "symmetry": "E", "area_percent_of_strongest": 9, "kinetic_energy_and_motion": "O 72%, Al 21%"}, {"frequency_cm-1": 346, "symmetry": "A", "area_percent_of_strongest": "<1", "kinetic_energy_and_motion": "Al 51%, O 44%"}, {"frequency_cm-1": 355, "symmetry": "A", "area_percent_of_strongest": 13, "kinetic_energy_and_motion": "O 69%, Al 17%"}, {"frequency_cm-1": 356, "symmetry": "E", "area_percent_of_strongest": 8, "kinetic_energy_and_motion": "O 77%, B 18%"}, {"frequency_cm-1": 395, "symmetry": "E", "area_percent_of_strongest": 33, "kinetic_energy_and_motion": "O 67%, Al 29%"}, {"frequency_cm-1": 402, "symmetry": "A", "area_percent_of_strongest": 100, "kinetic_energy_and_motion": "O 61%, B 25%"}, {"frequency_cm-1": 427, "symmetry": "E", "area_percent_of_strongest": 2, "kinetic_energy_and_motion": "O 60%, Al 31%"}, {"frequency_cm-1": 435, "symmetry": "A", "area_percent_of_strongest": "<1", "kinetic_energy_and_motion": "Al 48%, O 43%"}, {"frequency_cm-1": 440, "symmetry": "E", "area_percent_of_strongest": 3, "kinetic_energy_and_motion": "O 71%, Al 20%"}, {"frequency_cm-1": 466, "symmetry": "E", "area_percent_of_strongest": 11, "kinetic_energy_and_motion": "O 52%, Al 39%"}, {"frequency_cm-1": 472, "symmetry": "A", "area_percent_of_strongest": 2, "kinetic_energy_and_motion": "O 55%, Al 34%; stretches Al–O"}, {"frequency_cm-1": 499, "symmetry": "A", "area_percent_of_strongest": 1, "kinetic_energy_and_motion": "O 72%, Al 22%; stretches Al–O"}, {"frequency_cm-1": 525, "symmetry": "E", "area_percent_of_strongest": 4, "kinetic_energy_and_motion": "O 46%, Al 46%; stretches Al–O"}, {"frequency_cm-1": 542, "symmetry": "A", "area_percent_of_strongest": 3, "kinetic_energy_and_motion": "O 66%, Al 27%; stretches Al–O"}, {"frequency_cm-1": 551, "symmetry": "E", "area_percent_of_strongest": 9, "kinetic_energy_and_motion": "O 48%, Al 40%; stretches Al–O"}, {"frequency_cm-1": 560, "symmetry": "A", "area_percent_of_strongest": 4, "kinetic_energy_and_motion": "O 73%, Al 16%; bends B₂O₅ groups"}, {"frequency_cm-1": 594, "symmetry": "E", "area_percent_of_strongest": 5, "kinetic_energy_and_motion": "O 54%, Al 39%; stretches Al–O"}, {"frequency_cm-1": 617, "symmetry": "E", "area_percent_of_strongest": 2, "kinetic_energy_and_motion": "O 74%, B 17%; bends B₂O₅ groups"}, {"frequency_cm-1": 618, "symmetry": "A", "area_percent_of_strongest": 21, "kinetic_energy_and_motion": "O 76%; bends B₂O₅ groups"}, {"frequency_cm-1": 663, "symmetry": "A", "area_percent_of_strongest": 10, "kinetic_energy_and_motion": "B 65%, O 33%; bends B₂O₅ groups"}, {"frequency_cm-1": 671, "symmetry": "E", "area_percent_of_strongest": 16, "kinetic_energy_and_motion": "B 61%, O 36%; bends B₂O₅ groups"}, {"frequency_cm-1": 693, "symmetry": "E", "area_percent_of_strongest": 13, "kinetic_energy_and_motion": "O 63%, B 29%; bends B₂O₅ groups"}, {"frequency_cm-1": 715, "symmetry": "A", "area_percent_of_strongest": 4, "kinetic_energy_and_motion": "O 67%, B 20%; bends B₂O₅ groups"}, {"frequency_cm-1": 718, "symmetry": "E", "area_percent_of_strongest": 25, "kinetic_energy_and_motion": "B 49%, O 48%; bends B₂O₅ groups"}, {"frequency_cm-1": 749, "symmetry": "A", "area_percent_of_strongest": 7, "kinetic_energy_and_motion": "O 70%, B 26%; bends B₂O₅ groups"}, {"frequency_cm-1": 757, "symmetry": "E", "area_percent_of_strongest": 5, "kinetic_energy_and_motion": "O 85%; bends B₂O₅ groups"}, {"frequency_cm-1": 761, "symmetry": "A", "area_percent_of_strongest": 14, "kinetic_energy_and_motion": "O 62%, B 36%; bends B₂O₅ groups"}, {"frequency_cm-1": 909, "symmetry": "A", "area_percent_of_strongest": 89, "kinetic_energy_and_motion": "O 87%; stretches B–O symmetrically"}, {"frequency_cm-1": 915, "symmetry": "E", "area_percent_of_strongest": 3, "kinetic_energy_and_motion": "O 87%; stretches B–O symmetrically"}, {"frequency_cm-1": 1010, "symmetry": "A", "area_percent_of_strongest": 3, "kinetic_energy_and_motion": "O 92%; stretches B–O symmetrically"}, {"frequency_cm-1": 1044, "symmetry": "E", "area_percent_of_strongest": 1, "kinetic_energy_and_motion": "O 95%; stretches B–O"}, {"frequency_cm-1": 1232, "symmetry": "E", "area_percent_of_strongest": 5, "kinetic_energy_and_motion": "B 61%, O 38%; stretches B–O"}, {"frequency_cm-1": 1235, "symmetry": "A", "area_percent_of_strongest": 2, "kinetic_energy_and_motion": "B 62%, O 37%; stretches B–O antisymmetrically"}, {"frequency_cm-1": 1266, "symmetry": "A", "area_percent_of_strongest": "<1", "kinetic_energy_and_motion": "B 72%, O 27%; stretches B–O antisymmetrically"}, {"frequency_cm-1": 1290, "symmetry": "E", "area_percent_of_strongest": 2, "kinetic_energy_and_motion": "B 74%, O 25%; stretches B–O antisymmetrically"}, {"frequency_cm-1": 1335, "symmetry": "E", "area_percent_of_strongest": 1, "kinetic_energy_and_motion": "B 75%, O 25%; stretches B–O symmetrically"}, {"frequency_cm-1": 1378, "symmetry": "E", "area_percent_of_strongest": 1, "kinetic_energy_and_motion": "B 69%, O 30%; stretches B–O antisymmetrically"}, {"frequency_cm-1": 1382, "symmetry": "A", "area_percent_of_strongest": 4, "kinetic_energy_and_motion": "B 73%, O 27%; stretches B–O"}, {"frequency_cm-1": 1420, "symmetry": "A", "area_percent_of_strongest": 4, "kinetic_energy_and_motion": "B 69%, O 30%; stretches B–O antisymmetrically"}], "optical_modes_by_where_symmetry_allows_them": {"Raman and infrared": "24A + 24E"}, "mean_electronic_permittivity": 2.58}, "structure": {"cell": {"a": 11.44, "c": 6.48}, "sites": [["Al", "3a", 0, 0, 0], ["Al", "9b", 0.0243, 0.7675, 0.0578], ["B", "9b", 0.185, 0.0422, 0.3136], ["B", "9b", 0.1968, 0.1356, 0.6579], ["O", "9b", 0.0578, 0.155, 0.1805], ["O", "9b", 0.0702, 0.6844, 0.2594], ["O", "9b", 0.1549, 0.1176, 0.8594], ["O", "9b", 0.1622, 0.0274, 0.5254], ["O", "9b", 0.1748, 0.7979, 0.8999]], "relaxed_in": "r²SCAN", "starting_structure": "a calculated one from the Materials Project"}, "ground_state": {"method": "r²SCAN", "program": "dft", "energy_above_hull_meV_per_atom": 0, "magnetic_order": "none"}, "notes_on_the_results": {"notes": ["The line at 909 cm⁻¹ is 89% as strong as the strongest, so a small error could make them change places.", "In the vibration at 402 cm⁻¹, with the largest move of an atom taken as 0.1 Å, the first-order changes of length include −0.08 to +0.10 Å for Al–O (1.84 to 1.94 Å long, and changing most at 1.93).", "Polar modes are given at their transverse frequencies, with only the Raman area that is scattered within about 15 cm⁻¹ of those. Their longitudinal and oblique waves scatter at other frequencies, up to 1499 cm⁻¹, and are left out of the lines, the total and the shares."]}, "run_times": {"this_property": ["r²SCAN DFPT Γ-point phonons, permittivity and Born charges with their ground state (25 atoms, 54 k-points, further k-points of its own for the field's response): 46 s on 16 vCPUs (AMD EPYC).", "r²SCAN DFPT Raman tensors and χ⁽²⁾ with their ground state (25 atoms, 3×3×3 k-mesh, further k-points of its own for the field's response): 40 s on 16 vCPUs (AMD EPYC).", "Together these used 23 vCPU-minutes."]}}